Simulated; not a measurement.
{"formula": "Ca3GeN3", "space_group": "R-3", "property": "shifts of the vibrations at Γ with pressure", "method": {"name": "harmonic modes at Γ, from force constants by perturbation theory in r²SCAN, in cells with 2% less and more volume, with the shape and atoms relaxed", "program": "The DFT code, with our own scripts for the modes and their slopes", "known_error": "In our tests on 14 insulators without moments, half of 62 measured slopes, all under 10 cm⁻¹ per GPa, were met within 0.4, and nine in ten within 1.1."}, "notes": ["A Grüneisen parameter is −d ln ν/d ln V, and a slope is that times the frequency over the bulk modulus, both at zero pressure and 0 K.", "In our tests, two codes' Grüneisen parameters differed by up to 0.15 for lines above 170 cm⁻¹, and mostly by up to 0.4 for those from 90 to 150, and none under 90 was compared. For a line near 90 cm⁻¹ that pressure softens fast, they were −5.9 and −4.4.", "Polar modes are taken at their transverse frequencies."], "values": {"highest_mode_slope_cm-1_per_GPa": 7.8, "highest_mode_gruneisen_parameter": 0.98, "least_gruneisen_parameter_of_modes_from_50_cm-1": 0.27, "modes": [{"frequency_cm-1": 144, "symmetry": "Au", "allowed_in": "infrared", "gruneisen_parameter": 1.9, "slope_cm-1_per_GPa": 3.4, "kinetic_energy_and_motion": "Ca 90%"}, {"frequency_cm-1": 161, "symmetry": "Ag", "allowed_in": "Raman", "gruneisen_parameter": 1.8, "slope_cm-1_per_GPa": 3.5, "kinetic_energy_and_motion": "Ca 99%"}, {"frequency_cm-1": 166, "symmetry": "Eu", "allowed_in": "infrared", "gruneisen_parameter": 1.2, "slope_cm-1_per_GPa": 2.5, "kinetic_energy_and_motion": "Ca 62%, Ge 19%, N 18%"}, {"frequency_cm-1": 171, "symmetry": "Eg", "allowed_in": "Raman", "gruneisen_parameter": 0.5, "slope_cm-1_per_GPa": 1.0, "kinetic_energy_and_motion": "Ca 55%, Ge 36%"}, {"frequency_cm-1": 187, "symmetry": "Au", "allowed_in": "infrared", "gruneisen_parameter": 1.35, "slope_cm-1_per_GPa": 3.1, "kinetic_energy_and_motion": "Ca 52%, Ge 40%"}, {"frequency_cm-1": 197, "symmetry": "Ag", "allowed_in": "Raman", "gruneisen_parameter": 1.45, "slope_cm-1_per_GPa": 3.5, "kinetic_energy_and_motion": "Ca 83%"}, {"frequency_cm-1": 198, "symmetry": "Eg", "allowed_in": "Raman", "gruneisen_parameter": 0.27, "slope_cm-1_per_GPa": 0.7, "kinetic_energy_and_motion": "Ca 60%, Ge 30%"}, {"frequency_cm-1": 199, "symmetry": "Eu", "allowed_in": "infrared", "gruneisen_parameter": 2.06, "slope_cm-1_per_GPa": 5.0, "kinetic_energy_and_motion": "Ca 88%"}, {"frequency_cm-1": 239, "symmetry": "Ag", "allowed_in": "Raman", "gruneisen_parameter": 0.82, "slope_cm-1_per_GPa": 2.4, "kinetic_energy_and_motion": "Ca 79%"}, {"frequency_cm-1": 241, "symmetry": "Eg", "allowed_in": "Raman", "gruneisen_parameter": 1.6, "slope_cm-1_per_GPa": 4.7, "kinetic_energy_and_motion": "Ca 82%"}, {"frequency_cm-1": 265, "symmetry": "Ag", "allowed_in": "Raman", "gruneisen_parameter": 2.0, "slope_cm-1_per_GPa": 6.5, "kinetic_energy_and_motion": "N 48%, Ca 29%, Ge 23%"}, {"frequency_cm-1": 271, "symmetry": "Eu", "allowed_in": "infrared", "gruneisen_parameter": 1.03, "slope_cm-1_per_GPa": 3.4, "kinetic_energy_and_motion": "Ca 70%, Ge 18%"}, {"frequency_cm-1": 292, "symmetry": "Au", "allowed_in": "infrared", "gruneisen_parameter": 1.58, "slope_cm-1_per_GPa": 5.6, "kinetic_energy_and_motion": "Ca 83%, N 15%"}, {"frequency_cm-1": 295, "symmetry": "Eg", "allowed_in": "Raman", "gruneisen_parameter": 0.93, "slope_cm-1_per_GPa": 3.3, "kinetic_energy_and_motion": "Ca 78%, N 22%"}, {"frequency_cm-1": 313, "symmetry": "Au", "allowed_in": "infrared", "gruneisen_parameter": 0.79, "slope_cm-1_per_GPa": 3.0, "kinetic_energy_and_motion": "N 77%; turns GeN₃ groups"}, {"frequency_cm-1": 324, "symmetry": "Eu", "allowed_in": "infrared", "gruneisen_parameter": 0.72, "slope_cm-1_per_GPa": 2.9, "kinetic_energy_and_motion": "N 73%, Ca 24%; turns GeN₃ groups"}, {"frequency_cm-1": 326, "symmetry": "Eg", "allowed_in": "Raman", "gruneisen_parameter": 1.08, "slope_cm-1_per_GPa": 4.3, "kinetic_energy_and_motion": "N 59%, Ca 23%, Ge 18%; turns GeN₃ groups"}, {"frequency_cm-1": 354, "symmetry": "Ag", "allowed_in": "Raman", "gruneisen_parameter": 0.85, "slope_cm-1_per_GPa": 3.6, "kinetic_energy_and_motion": "N 65%, Ge 25%; turns GeN₃ groups"}, {"frequency_cm-1": 390, "symmetry": "Au", "allowed_in": "infrared", "gruneisen_parameter": 0.48, "slope_cm-1_per_GPa": 2.3, "kinetic_energy_and_motion": "N 80%"}, {"frequency_cm-1": 406, "symmetry": "Eu", "allowed_in": "infrared", "gruneisen_parameter": 0.61, "slope_cm-1_per_GPa": 3.0, "kinetic_energy_and_motion": "N 89%; bends GeN₃ groups"}, {"frequency_cm-1": 425, "symmetry": "Ag", "allowed_in": "Raman", "gruneisen_parameter": 0.48, "slope_cm-1_per_GPa": 2.5, "kinetic_energy_and_motion": "N 79%, Ge 21%; bends GeN₃ groups"}, {"frequency_cm-1": 476, "symmetry": "Eg", "allowed_in": "Raman", "gruneisen_parameter": 0.5, "slope_cm-1_per_GPa": 2.9, "kinetic_energy_and_motion": "N 96%; bends GeN₃ groups"}, {"frequency_cm-1": 584, "symmetry": "Eu", "allowed_in": "infrared", "gruneisen_parameter": 1.18, "slope_cm-1_per_GPa": 8.4, "kinetic_energy_and_motion": "N 88%; stretches Ge–N antisymmetrically"}, {"frequency_cm-1": 593, "symmetry": "Eg", "allowed_in": "Raman", "gruneisen_parameter": 1.16, "slope_cm-1_per_GPa": 8.4, "kinetic_energy_and_motion": "N 89%; stretches Ge–N antisymmetrically"}, {"frequency_cm-1": 621, "symmetry": "Au", "allowed_in": "infrared", "gruneisen_parameter": 1.04, "slope_cm-1_per_GPa": 7.9, "kinetic_energy_and_motion": "N 99%; stretches Ge–N symmetrically"}, {"frequency_cm-1": 652, "symmetry": "Ag", "allowed_in": "Raman", "gruneisen_parameter": 0.98, "slope_cm-1_per_GPa": 7.8, "kinetic_energy_and_motion": "N 96%; stretches Ge–N symmetrically"}], "bulk_modulus_GPa": 82, "percent_change_of_axes_for_1_percent_of_volume": {"a": 0.31, "c": 0.38}}, "structure": {"cell": {"a": 9.176, "c": 9.289}, "sites": [["Ca", "18f", 0.047, 0.2783, 0.1755], ["Ge", "6c", 0, 0, 0.3695], ["N", "18f", 0.0426, 0.2143, 0.6951]], "relaxed_in": "r²SCAN", "starting_structure": "a calculated one from the Open Quantum Materials Database"}, "ground_state": {"method": "r²SCAN", "program": "dft", "energy_above_hull_meV_per_atom": 0, "magnetic_order": "none"}, "notes_on_the_results": {"notes": ["A separate calculation of its harmonic spectrum, by frozen waves, found no imaginary mode at its own wavevectors.", "The remaining notes are on the crystal's structure and ground state.", "At its size, the gap in r²SCAN is typically 20 to 40% too narrow, by our tests, and can be under half the real one."]}, "run_times": {"this_property": ["r²SCAN relaxation in a fixed cell, 5 runs (14 atoms, 160 k-points): from 7 s (1 step) to 14 s (5 steps) on 16 vCPUs (AMD EPYC), summing to 51 s.", "r²SCAN DFPT Γ-point phonons with their ground state, 3 runs (14 atoms, 5×5×5 k-mesh): 31 to 34 s each on 16 vCPUs (AMD EPYC), summing to 99 s.", "Together these used 40 vCPU-minutes."]}}